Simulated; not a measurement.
{"formula": "WPd2Pt", "space_group": "P4mm", "property": "optical response and colour of a metal", "method": {"name": "r²SCAN", "program": "dft", "known_error": "In our tests on 21 metals, its reflectance near 633 nm missed the measured one by 4 percentage points in the median, but by 19 to 28 in copper, TiN and AuAl₂, and in an earlier test by 38 in VN."}, "notes": ["The spectrum is that of independent particles, without local fields or spin–orbit coupling. The free electrons' damping isn't calculated, but taken as 0.1 eV. The transitions between bands are smeared by 0.1 eV, and their lifetimes, which would smooth peaks and dips, are left out.", "A reflectance is a flat surface's at normal incidence, and the colour is that of its mirror reflection in daylight. They and ε are means over polarisations. The film is free-standing and has that mean ε, and the sunlight is AM1.5G. The sphere is far smaller than the wavelength, and a value for a range is a mean over photon energy. The dip is the lowest clear local minimum from 390 to 750 nm, and its place is only rough.", "The lowest plasmon is taken as the first energy at which ε₁ rises through zero with an ε₂ under 2, or under 5 if that zero is sharp."], "values": {"unscreened_plasma_energy_of_free_electrons_eV": 6.56, "least_unscreened_plasma_energy_over_polarisations_eV": 5.17, "polarisation_of_plasmon_and_onset": "across c", "lowest_plasmon_eV": null, "interband_onset_eV": null, "reflectance_percent": {"450 nm": 63, "550 nm": 62, "633 nm": 62, "650 nm": 62}, "permittivity_at_633_nm": {"ε1": -5.4, "ε2": 26}, "dip_in_reflectance": {"wavelength_nm": 600, "reflectance_percent": 60}, "interband_ε2": {"0.5 eV": 74, "0.75 eV": 46, "1 eV": 38, "1.25 eV": 38, "1.5 eV": 32, "2 eV": 25, "3 eV": 19, "5 eV": 6.9}, "plasmonic_quality_−ε1/ε2_at_633_nm": 0.21, "colour_CIELAB": {"L*": 83, "a*": 0, "b*": -2, "C*": 2}, "sunlight_absorbed_by_an_opaque_piece_percent": 31, "daylight_through_a_10_nm_film_percent": 15, "width_of_hyperbolic_range_eV": 0.0, "absorption_of_a_small_sphere_in_water_um2_per_um3": {"400 to 700 nm": 10, "700 to 1350 nm": 3.6}, "mean_interband_ε2_from_800_to_2500_nm": 43}, "structure": {"cell": {"a": 2.769, "c": 7.893}, "sites": [["W", "1a", 0, 0, 0], ["Pd", "1a", 0, 0, 0.4984], ["Pd", "1b", 0.5, 0.5, 0.2406], ["Pt", "1b", 0.5, 0.5, 0.7597]], "relaxed_in": "r²SCAN", "starting_structure": "a calculated one from the Alexandria database"}, "ground_state": {"method": "r²SCAN", "program": "dft", "energy_above_hull_meV_per_atom": 53, "magnetic_order": "none"}, "notes_on_the_results": {"notes": ["The free electrons' plasma energy is 6.56 eV (7.2 across c and 5.2 along c). The plasmon is given for light polarised across c, where the crystal conducts best. That polarisation's ε₁ first rises through zero at 8.63 eV, but with an ε₂ of 2.9 that is too damped to count as a plasmon. With such a loss a zero counts only if its width is under a fifth of its energy, and this one's width is 3.28 eV. That polarisation has no plasmon up to 24 eV.", "For light polarised across c, the ε₂ of the transitions between bands is already over 1 at 0.3 eV, the lowest energy that is looked at, so no onset is given.", "At 633 nm, depending on the polarisation, it reflects 64% across c and 57% along c, a contrast of 7 points.", "The absorption of a small sphere of it in water has no strong, clear peak between 0.5 and 5 eV, but rises to 77 μm² per μm³ by 5 eV. The sphere's plasmon needs ε₁ near −3.5 and a small ε₂.", "From 2.05 eV to 2.29 eV, ε₁ is negative for one polarisation and positive for another, and that is the widest of several such stretches. But to count as hyperbolic it has to be larger in size than ε₂ in both, and no such range is 0.05 eV wide. Within that stretch it comes nearest at 2.16 eV, where ε is −6.0 + 29i across c and 1.4 + 24i along c."]}, "run_times": {"this_property": ["r²SCAN single point with independent-particle optics (4 atoms, 968 k-points, 484-point k-mesh for the optics, 76 bands, k·p interpolation between the k-points): 89 s on 4 vCPUs (Intel Xeon)."]}}